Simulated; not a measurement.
{"formula": "C8H7Co2O6P", "space_group": "Cc", "property": "effective masses", "method": {"name": "r²SCAN+rVV10 without spin–orbit coupling or phonons, as the bare bands' conductivity masses, averaged over each edge's carriers at 300 K", "program": "The DFT code and BoltzTraP2 26.3.1", "known_error": "We have no test on magnets or on bands as narrow as its electrons' and holes', whose masses depend strongly on the functional, and whose real carriers often hop as small polarons."}, "notes": ["A carrier's mass is the harmonic mean over directions.", "The distance to the next band is the least at one k-point, among the states within 0.1 eV of the edge.", "A density-of-states mass is that of one band with both spins which would hold as many carriers.", "The moments are held in their order, which a real crystal may have lost at 300 K. Another order, even of nearly the same energy, can halve or double a heavy mass.", "Values are capped at 50 mₑ. A heavier mass is only rough, and the interpolation's noise can make it far too light.", "Coordinates of k are in the reciprocal axes of the conventional cell.", "The remaining notes are on the crystal's structure and ground state.", "Without a U, the gap in r²SCAN+rVV10 of a compound with moments on an open d shell can be several times too narrow.", "r²SCAN+rVV10 can choose the wrong magnetic order, or give one to a crystal that really has none."], "caution": "Some of these results are doubtful; see the notes after them.", "values": {"electron_mass_mₑ": "over 50", "electron_masses_by_direction_mₑ": {"along c": 18, "along b": "over 50", "normal to the bc plane": "over 50"}, "electron_mass_within_layers_mₑ": 35, "electron_density_of_states_mass_mₑ": 15, "effective_density_of_conduction_states_at_300_K_per_cm3": 1.4e+21, "conduction_bottom_at": "near k = (0.16, 1, −0.48)", "distance_to_the_next_conduction_band_of_its_spin_eV": 0.0, "distance_to_the_conduction_bottom_of_the_other_spin_eV": 0.26, "hole_mass_mₑ": 8.3, "hole_masses_by_direction_mₑ": {"along c": 2.8, "normal to the bc plane": "over 50", "along b": "over 50"}, "hole_mass_within_layers_mₑ": 5.6, "hole_density_of_states_mass_mₑ": 6.8, "effective_density_of_valence_states_at_300_K_per_cm3": 4.5e+20, "valence_top_at": "zone-boundary point k = (0, 1, 0)", "distance_to_the_next_valence_band_of_its_spin_eV": 0.01, "distance_to_the_valence_top_of_the_other_spin_eV": 0.08}, "structure": {"cell": {"a": 7.314, "b": 23.759, "c": 5.302, "beta": 93.14}, "sites": [["Co", "4a", 0, 0.008, 0], ["Co", "4a", 0.091, 0.4642, 0.3916], ["H", "4a", 0.1438, 0.3351, 0.9332], ["H", "4a", 0.1722, 0.2732, 0.559], ["H", "4a", 0.2525, 0.2003, 0.1148], ["H", "4a", 0.2678, 0.1209, 0.708], ["H", "4a", 0.265, 0.4395, 0.7783], ["H", "4a", 0.3888, 0.1627, 0.4988], ["H", "4a", 0.4809, 0.2566, 0.3994], ["C", "4a", 0.1042, 0.1575, 0.3948], ["C", "4a", 0.1181, 0.1928, 0.1856], ["C", "4a", 0.2773, 0.1325, 0.5105], ["C", "4a", 0.2762, 0.3262, 0.8619], ["C", "4a", 0.2925, 0.2916, 0.6548], ["C", "4a", 0.3883, 0.3944, 0.1823], ["C", "4a", 0.4282, 0.3528, 0.9813], ["C", "4a", 0.4651, 0.2824, 0.5653], ["P", "4a", 0.3428, 0.0698, 0.3421], ["O", "4a", 0.0137, 0.0692, 0.7416], ["O", "4a", 0.1637, 0.0361, 0.2821], ["O", "4a", 0.2337, 0.3948, 0.2719], ["O", "4a", 0.2797, 0.4777, 0.7193], ["O", "4a", 0.4333, 0.0861, 0.1024], ["O", "4a", 0.4681, 0.035, 0.5263]], "relaxed_in": "r²SCAN+rVV10", "starting_structure": "a measured one from the Crystallography Open Database"}, "ground_state": {"method": "r²SCAN+rVV10", "program": "dft", "energy_above_hull_meV_per_atom": 150, "magnetic_order": "ferrimagnetic"}, "notes_on_the_results": {"notes": ["Electrons, whose edge lies at a point near k = (0.16, 1, −0.48): 17.9 mₑ along c, 600 along b and 910 normal to the bc plane, with a harmonic mean of 51. Within the layers the mass runs from 17.9 mₑ along c to 910 normal to the bc plane, with a harmonic mean of 35.2, or 26.4 with the heavier counted as 50. Their density-of-states mass, that of one band with both spins which would hold as many carriers as all their valleys do, is 14.7 mₑ. At the edge's own wavevector, the next band of its spin lies 0.01 eV higher. Among the states within 0.1 eV of the edge, that vertical distance falls to zero. The other spin's edge lies about 0.26 eV higher.", "Holes, whose edge lies at the zone-boundary point k = (0, 1, 0): 2.81 mₑ along c, 370 normal to the bc plane and 870 along b, with a harmonic mean of 8.34. Within the layers the mass runs from 2.81 mₑ along c to 370 normal to the bc plane, with a harmonic mean of 5.58, or 5.32 with the heavier counted as 50. Their density-of-states mass, that of one band with both spins which would hold as many carriers as all their valleys do, is 6.83 mₑ. At the edge's own wavevector, the next band of its spin lies 0.48 eV lower. Among the states within 0.1 eV of the edge, that vertical distance falls to about 0.01 eV. The other spin's edge lies about 0.08 eV lower.", "HSE06 puts the conduction bottom at zone-boundary point k = (0.5, 0.5, −0.5), so the electrons' masses may differ from these.", "HSE06 puts the valence top at zone-boundary point k = (0.5, 0.5, 0), so the holes' masses may differ from these.", "The gap of these bands, 1.41 eV, is well under HSE06's, 3.77, but HSE06 can overstate the gaps of such compounds, so either may be the nearer."]}, "run_times": {"this_property": ["r²SCAN+rVV10 single point with band energies, 5 runs (48 atoms, 96 k-points, spin-polarised): from 76 s (bands at 2 k-points) to 5.2 min (bands at 320 k-points) on 16 vCPUs (AMD EPYC), summing to 16 min.", "BoltzTraP2, band interpolation and Boltzmann transport (48 atoms, 11 bands, 265 irreducible k-points): 3 s on 4 vCPUs (AMD EPYC).", "Together these used 4.4 vCPU-hours."]}}